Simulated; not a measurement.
{"formula": "MgZnNiMnTi4O12", "space_group": "P1", "property": "refractive index and optical absorption", "method": {"name": "r²SCAN+U by independent particles, moved to HSE06's gap, without excitons, local fields, phonons or spin–orbit coupling", "program": "dft", "known_error": "We have no test on magnets, and in our tests on 54 other crystals with direct gaps over 1.2 eV, it missed the refractive index measured below the gap by 3% on average."}, "notes": ["In a magnet one shift for all transitions is crude, and those within an ion's own shell, which colour many such crystals, are missing.", "The onsets share the error of HSE06's gap. In our tests on 44 magnetic insulators of 3d metals, HSE06 missed the measured gap, mostly an edge of absorption, by 0.7 eV on average, and was usually too wide.", "The remaining notes are on the crystal's structure and ground state.", "In our tests on oxides, the gap in r²SCAN with a U missed measured ones by 0.5 eV on average, and was about as often too wide as too narrow.", "r²SCAN+U can choose the wrong magnetic order, or give one to a crystal that really has none."], "structure": {"cell": {"a": 5.082, "b": 5.494, "c": 8.808, "alpha": 105.41, "beta": 90.03, "gamma": 117.49}, "sites": [["Mg", "1a", -0.0001, -0.0001, 0.0005], ["Zn", "1a", 0.5075, 0.0196, 0.4975], ["Ni", "1a", 0.4415, 0.884, 0.1451], ["Mn", "1a", 0.9271, 0.8582, 0.6388], ["Ti", "1a", 0.1817, 0.3762, 0.3919], ["Ti", "1a", 0.2511, 0.501, 0.7512], ["Ti", "1a", 0.69, 0.3724, 0.8936], ["Ti", "1a", 0.7467, 0.5006, 0.2434], ["O", "1a", 0.0075, 0.675, 0.8016], ["O", "1a", 0.0301, 0.6711, 0.4262], ["O", "1a", 0.4113, 0.2052, 0.7072], ["O", "1a", 0.4272, 0.198, 0.3436], ["O", "1a", 0.4602, 0.1962, 0.0389], ["O", "1a", 0.4611, 0.6721, 0.6007], ["O", "1a", 0.5019, 0.6729, 0.2923], ["O", "1a", 0.5336, 0.6765, 0.9352], ["O", "1a", 0.8995, 0.1936, 0.2063], ["O", "1a", 0.9339, 0.1998, 0.8477], ["O", "1a", 0.9579, 0.2023, 0.5388], ["O", "1a", 0.9773, 0.6753, 0.1003]], "relaxed_in": "r²SCAN+U (U = 2.4 eV on Ni, 1.7 eV on Mn and 1.4 eV on Ti)", "starting_structure": "a calculated one from the Materials Project"}, "values": {"refractive_index_at_long_wavelengths": 2.2, "electronic_permittivity": 4.84, "refractive_index_at_589_nm": 2.28, "refractive_index_at_589_nm_by_polarisation": {"perpendicular to the ac plane": 2.18, "at 13° from a": 2.33, "at 13° from c": 2.33}, "birefringence_at_long_wavelengths": 0.136, "birefringence_at_589_nm": 0.152, "abbe_number": 19, "onset_of_direct_absorption_at_1_per_μm_eV": 3.42, "onset_above_band_gap_eV": 0.01, "onset_of_direct_absorption_at_10_per_μm_eV": 3.62, "direct_absorption_at_589_nm_per_μm": 0, "efficiency_of_an_ideal_solar_cell_0.5_μm_thick_by_direct_absorption_percent": 1.6}, "ground_state": {"method": "r²SCAN+U", "program": "dft", "energy_above_hull_meV_per_atom": 12, "magnetic_order": "antiferromagnetic"}, "notes_on_the_results": {"notes": ["Every transition is moved up by 0.95 eV, which makes the least direct gap 3.42 eV, as in HSE06. That is also its band gap, to within 0.02 eV.", "The transition across r²SCAN+U's least direct gap is weak: its Kane energy 2|p|²/m is 0.06 eV, as a mean over polarisations. That is summed over the 2 transitions within about 0.03 eV of the lowest. The first transition at that point whose mean Kane energy is 1 eV or more lies 2.23 eV higher.", "The polarisations' onsets lie close together: their spread, from where one reaches 1 per μm to where all do, is 0.03 eV.", "Up to 10 eV, the mean ε₂, smoothed, has peaks of 1.5 at 4.1 eV, 5.7 at 6.1 eV and 7.4 at 8.2 eV."]}, "run_times": {"this_property": ["HSE06 single point with band energies (40 atoms, 16 k-points, bands at 1 k-point, spin-polarised): 1.8 min on 16 vCPUs (AMD EPYC).", "r²SCAN+U single point with independent-particle optics, 2 runs (40 atoms, 96 k-points, spin-polarised): 4.0 min (1 k-point for the optics, 113 empty bands) and 68 min (160 empty bands) on 16 vCPUs (AMD EPYC).", "Together these used 20 vCPU-hours."]}}